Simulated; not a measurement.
{"formula": "AlVO4", "space_group": "C222_1", "property": "electronic permittivity and Born charges", "method": {"name": "HSE06 perturbation theory, with the ions held, on the structure from r²SCAN", "program": "dft", "known_error": "In our tests of HSE06 on 19 crystals without moments, the electronic permittivity was typically 2% from the measured one, and at worst 35% too low."}, "notes": ["The indices and the reflectance, at normal incidence, hold well below the gap and above the vibrations, and the polarisability is by Clausius and Mossotti's relation.", "Tensors have x along a and y in the plane of a and b, and a Born tensor is that of the atom at its site's listed position, with a row for each direction of the field. An element's sites are numbered in the structure's order.", "The structure's stability wasn't tested in HSE06.", "The remaining notes are on the crystal's structure and ground state.", "In our tests on thirteen oxides of pentavalent V, the gap in r²SCAN was from 13% narrower than the measured one to 30% wider, and more often wider."], "caution": "The crystal's structure or ground state is in some doubt; see the notes after the results.", "values": {"electronic_permittivity": 2.37, "refractive_index": 1.54, "principal_refractive_indices": [1.54, 1.54, 1.54], "birefringence": 0.0, "reflectance_below_the_gap": 0.045, "electronic_polarisability_Å3_per_formula_unit": 9.33, "electronic_permittivity_tensor": [[2.37, 0, 0], [0, 2.37, 0], [0, 0, 2.37]], "born_charges_e": [{"site": "Al", "mean": 3.82, "tensor": [[3.83, 0, 0], [0, 3.82, -0.16], [0, 0.23, 3.82]]}, {"site": "V", "mean": 3.96, "tensor": [[3.95, 0, -0.14], [0, 3.96, 0], [0.15, 0, 3.96]]}, {"site": "O1", "mean": -1.95, "tensor": [[-1.84, 1.12, 1.13], [1.08, -1.99, -1.17], [1.1, -1.23, -2.01]]}, {"site": "O2", "mean": -1.94, "tensor": [[-2.05, -1.15, -1.13], [-1.2, -1.9, -1.1], [-1.17, -1.05, -1.87]]}]}, "structure": {"cell": {"a": 7.933, "b": 7.932, "c": 7.922}, "sites": [["Al", "4a", 0.2389, 0, 0], ["V", "4b", 0, 0.2611, 0.25], ["O", "8c", 0.1115, 0.1377, 0.1153], ["O", "8c", 0.1344, 0.3848, 0.3618]], "relaxed_in": "r²SCAN", "starting_structure": "a calculated one from the Alexandria database"}, "ground_state": {"method": "r²SCAN", "program": "dft", "energy_above_hull_meV_per_atom": 40, "magnetic_order": "none"}, "notes_on_the_results": {"notes": ["The remaining notes are on the crystal's structure and ground state.", "The crystal lies 40 meV per atom above another structure of this formula, one from the Materials Project in space group P-1."]}, "run_times": {"this_property": ["HSE06 single point (12 atoms, 16 k-points): 12 s on 16 vCPUs (AMD EPYC).", "HSE06 DFPT permittivity and Born charges with their ground state (12 atoms, 16 k-points, further k-points of its own for the field's response): 27 s on 16 vCPUs (AMD EPYC).", "Together these used 10 vCPU-minutes."]}}